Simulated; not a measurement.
{"formula": "BN", "crystal": "cubic BN", "space_group": "F-43m", "property": "how much a point defect lowers the lattice thermal conductivity", "of": {"defect": "As on N's site", "site": "4c (0.25, 0.25, 0.25)", "charge": 2, "unpaired_electrons": 0, "guest's_distance_from_that_site_in_r²SCAN_Å": 0.09, "masses_amu": {"As": 74.9, "N": 14.0}, "1e20_per_cm3_as_percent_of_the_atoms": 0.059}, "series": ["Defects on N's site in cubic BN, at a charge of +2, as scatterers of heat", "As on N's site in cubic BN, at each charge, as a scatterer of heat", "As on N's site in different crystals, at a charge of +2, as a scatterer of heat"], "method": {"programs": "VASP 6.6.1 for the forces, phono3py 4.13 for three-phonon scattering and the Boltzmann equation, FourPhonon 1.3 for four-phonon scattering, and our own scripts for the sum over the three lowest branches, isotope scattering (by Tamura's formula), relaxations, force constants and T-matrix", "steps": ["The defect's spin and starting structure were taken from a separate search of ours in VASP, among several structures. By that search's energies in r²SCAN, set against HSE06's band edges, this is its stable charge for Fermi levels from 0 to 0.33 eV above the valence-band top, in a gap of 5.79 eV.", "It was relaxed in r²SCAN in supercells of 64 and 216 sites, and from r²SCAN's structure in HSE06 and in PBEsol in 64, each at that method's own lattice constants, in a uniform background charge. Since one k-point can distort a defect in the small supercell, r²SCAN relaxed it there with 4 symmetric ones, and the force that one alone then leaves was taken out of the other two methods' relaxations. Its distances and stretching constants are given for the large supercell in r²SCAN, and for the small one in the other two.", "In each of those, force constants were calculated for the guest and its first neighbours, and for any far-moved or spin-bearing atoms and their neighbours, by moves of ±0.02 Å, with symmetry used for equivalent atoms. In r²SCAN's small supercell that was done for the nearest 17 atoms, out to about the second neighbours, and every method takes the outer ones' part from there. HSE06 and PBEsol take the change from the small supercell to the large one from r²SCAN. Further out, to about 7 Å, the change in the force constants comes from the defect's strain and the pure crystal's third-order constants.", "Each phonon's rate of scattering is the T-matrix's, which holds to all orders for one defect in an endless crystal (after Mingo and others, 2010). It's averaged over the defect's orientations, multiplied by the concentration, and added to the phonon's other rates. A rate that is given for a frequency is a weighted mean over the phonons within about 12% of it, each scaled to it as the fourth power (or within about 20% and as the square, for the pure crystal's). So near a sharp resonance it can be far from the rate at that very frequency. Mass and bonds interfere, so their separate parts don't add up to the whole. A resonance here is a frequency at which one scattering channel's phase shift rises through an odd multiple of π/2, where that channel scatters as strongly as it can. It may be sharp or very broad, and is counted only if the shift goes on by at least 0.1π before it falls back. The shifts are found with the crystal's spectrum smoothed over about 0.2% of its highest frequency, so a resonance that needs a sharper feature of that spectrum, such as a flat band's edge, isn't counted. In 200 tests on coarser grids of frequencies and wavevectors, 96% gave the same result within 3%. In the others the lowest resonance moved by up to 60%, or was found on only one grid.", "The pure crystal was relaxed in each method, at 0 K and with no thermal expansion. HSE06's was relaxed in r²SCAN with the hybrid's change in the forces and stress added, as found in a supercell of 64 atoms.", "Its harmonic force constants come from moving each atom by ±0.02 Å, in r²SCAN in a supercell of 216 atoms. HSE06's and PBEsol's are those, plus the method's own difference from r²SCAN in 64 atoms. Each supercell has one k-point, away from Γ, and a cutoff of 420 eV. The dipoles' long-range part has VASP's Born charges in PBEsol, and the electronic permittivity in r²SCAN from our DFT code. It's multiplied by 0.97 in HSE06 and 0.83 in PBEsol, as fitted to their distant force constants.", "Its third- and fourth-order constants were fitted to the forces in small, randomly shaken supercells, in r²SCAN and in PBEsol. HSE06 has no fit of its own. It takes r²SCAN's, with the third order multiplied by 1.06, the ratio of the two methods' cubic forces in one shaken supercell.", "The conductivity is the lattice's alone, with three-phonon, four-phonon and natural isotope scattering, and is a mean over directions unless one is named. Relaxation times were summed over a mesh of 29,791 wavevectors, except in the three lowest branches, which our own script summed over 6,000 distinct ones that crowd towards Γ. There the three- and four-phonon rates are interpolated, with the three-phonon ones near Γ calculated on meshes two and four times as fine. For longer waves than were calculated, both are taken to fall as the square of the frequency. What the full solution of the Boltzmann equation adds to the relaxation times' result was taken from a mesh of 9,261 wavevectors, and the tunnelling between branches was added."], "known_error": "This method missed our pass mark against measurements at 300 K. For 11 impurities that give few free carriers, r²SCAN's added thermal resistivity is typically off by a factor of 1.6, either way, where the mark was 1.5. The worst three are off by 2.5 to 3, and the conductivity itself typically by 22%. Of 21 pairs of their samples that differ clearly, 15 are in the right order. A twelfth impurity gave no result. It's much worse for dopants that give free carriers. For five in Si, 3C-SiC and GaN, the measured added resistivity is typically four times r²SCAN's, and can be far more, probably because the carriers' own scattering is left out. So these values aren't those of a crystal with that many free carriers. The change in the force constants is cut off beyond the nearest atoms, in every method alike. Against r²SCAN's own forces for a frozen sound wave, on ten dopants, that put the bonds' part of the scattering off by about 10% in the middle of the acoustic band, and by a typical factor of 1.5 (2.7 at worst) at the lowest frequencies tested, either way. Against published calculations of 12 defects, r²SCAN's added resistivity is within 40% for nine. For three shallow dopants it's about two to four times smaller than theirs, which we haven't explained."}, "results": {"r²SCAN": {"mean_conductivity_at_300_K_without_free_carriers_W_per_m_K": {"pure": 788, "1e17 per cm³": 781, "1e18 per cm³": 732, "1e19 per cm³": 529, "1e20 per cm³": 216, "1e21 per cm³": 61.3}, "defects_per_cm3_that_lower_it_by": {"a tenth": 1.5e+18, "half": 2.6e+19}, "with_1e20_defects_per_cm3": {"fall_at_300_K_percent": 73, "added_thermal_resistivity_at_300_K_m_K_per_kW": 3.4, "conductivity_at_300_K_with_part_of_the_scattering_W_per_m_K": {"the change of mass alone": 328, "the change of the bonds alone": 253}, "other_conductivities_W_per_m_K": {"at 200 K": {"pure": 1530, "with_defects": 316}, "at 400 K": {"pure": 588, "with_defects": 197}, "at 600 K": {"pure": 414, "with_defects": 178}, "with boundaries that limit free paths to 20 nm, at 300 K": {"pure": 67.5, "with_defects": 47.3}, "with boundaries that limit free paths to 100 nm, at 300 K": {"pure": 216, "with_defects": 94.3}, "with boundaries that limit free paths to 1000 nm, at 300 K": {"pure": 535, "with_defects": 142}}, "below_which_half_of_the_heat_is_carried_by_relaxation_times_at_300_K": {"frequency_THz": {"pure": 11}, "free_path_nm": {"pure": 270}}, "mean_scattering_rates_of_phonons_at_300_K_per_ns": {"3 THz": {"by_the_defects": 2.1, "by_their_mass_alone": 0.65, "by_their_bonds_alone": 1.2, "in_the_pure_crystal": 5.4}, "4 THz": {"by_the_defects": 8.6, "by_their_mass_alone": 2.5, "by_their_bonds_alone": 4.5, "in_the_pure_crystal": 9.0}, "6 THz": {"by_the_defects": 210, "by_their_mass_alone": 26, "by_their_bonds_alone": 33, "in_the_pure_crystal": 19}, "8 THz": {"by_the_defects": 490, "by_their_mass_alone": 280, "by_their_bonds_alone": 150, "in_the_pure_crystal": 27}, "12 THz": {"by_the_defects": 240, "by_their_mass_alone": 140, "by_their_bonds_alone": 270, "in_the_pure_crystal": 39}, "16 THz": {"by_the_defects": 200, "by_their_mass_alone": 71, "by_their_bonds_alone": 200, "in_the_pure_crystal": 69}}}, "lowest_resonance": {"frequency_THz": 6.6}, "the_guest's_neighbours": [{"to": "3 B", "distance_Å": 1.84, "stretching_constant_eV_per_Å2": 21.8}, {"to": "1 B", "distance_Å": 2.06, "stretching_constant_eV_per_Å2": 6.6}], "N's_neighbours_in_the_pure_crystal": [{"to": "4 B", "distance_Å": 1.56, "stretching_constant_eV_per_Å2": 9.3}], "principal_stiffnesses_against_moving_that_atom_alone_eV_per_Å2": {"As": [21.6, 44.5, 44.5], "N in the pure crystal": [38.5, 38.5, 38.5]}}, "HSE06": {"mean_conductivity_at_300_K_without_free_carriers_W_per_m_K": {"pure": 879, "1e17 per cm³": 872, "1e18 per cm³": 824, "1e19 per cm³": 608, "1e20 per cm³": 256, "1e21 per cm³": 77.5}, "defects_per_cm3_that_lower_it_by": {"a tenth": 1.8e+18, "half": 2.9e+19}, "with_1e20_defects_per_cm3": {"fall_at_300_K_percent": 71, "added_thermal_resistivity_at_300_K_m_K_per_kW": 2.8, "conductivity_at_300_K_with_part_of_the_scattering_W_per_m_K": {"the change of mass alone": 354, "the change of the bonds alone": 336}, "other_conductivities_W_per_m_K": {"at 200 K": {"pure": 1720, "with_defects": 394}, "at 400 K": {"pure": 651, "with_defects": 228}, "at 600 K": {"pure": 460, "with_defects": 204}, "with boundaries that limit free paths to 20 nm, at 300 K": {"pure": 69.4, "with_defects": 50.3}, "with boundaries that limit free paths to 100 nm, at 300 K": {"pure": 226, "with_defects": 104}, "with boundaries that limit free paths to 1000 nm, at 300 K": {"pure": 579, "with_defects": 161}}, "below_which_half_of_the_heat_is_carried_by_relaxation_times_at_300_K": {"frequency_THz": {"pure": 11}, "free_path_nm": {"pure": 310}}, "mean_scattering_rates_of_phonons_at_300_K_per_ns": {"3 THz": {"by_the_defects": 1.3, "by_their_mass_alone": 0.61, "by_their_bonds_alone": 0.56, "in_the_pure_crystal": 4.7}, "4 THz": {"by_the_defects": 5.6, "by_their_mass_alone": 2.4, "by_their_bonds_alone": 1.9, "in_the_pure_crystal": 8.4}, "6 THz": {"by_the_defects": 210, "by_their_mass_alone": 24, "by_their_bonds_alone": 12, "in_the_pure_crystal": 16}, "8 THz": {"by_the_defects": 450, "by_their_mass_alone": 260, "by_their_bonds_alone": 45, "in_the_pure_crystal": 23}, "12 THz": {"by_the_defects": 180, "by_their_mass_alone": 150, "by_their_bonds_alone": 190, "in_the_pure_crystal": 35}, "16 THz": {"by_the_defects": 190, "by_their_mass_alone": 72, "by_their_bonds_alone": 190, "in_the_pure_crystal": 65}}}, "lowest_resonance": {"frequency_THz": 6.4}, "the_guest's_neighbours": [{"to": "3 B", "distance_Å": 1.82, "stretching_constant_eV_per_Å2": 22.5}, {"to": "1 B", "distance_Å": 2.07, "stretching_constant_eV_per_Å2": 9.0}], "N's_neighbours_in_the_pure_crystal": [{"to": "4 B", "distance_Å": 1.56, "stretching_constant_eV_per_Å2": 10.5}], "principal_stiffnesses_against_moving_that_atom_alone_eV_per_Å2": {"As": [21.0, 46.0, 46.0], "N in the pure crystal": [40.2, 40.2, 40.2]}}, "PBEsol": {"no_result": "Relaxed in PBEsol with one k-point, it left r²SCAN's structure, so it was relaxed again with 4 symmetric ones. Relaxed in PBEsol, in the small supercell, its highest filled level lies only 0.08 eV below the lowest empty one of that spin. Its vibrations would then mix those levels, which force constants don't describe."}}, "agreement": "At 300 K, 1e20 of these defects per cm³ lower the mean conductivity by 73% in r²SCAN and 71% in HSE06. So the methods roughly agree on the added resistivity, whose largest value is 1.21 times the smallest. Beside that of the N that it replaces, the guest's mean stiffness is 4% lower in r²SCAN and 6% lower in HSE06. In r²SCAN the change of the bonds alone scatters more than that of mass; in HSE06 the changes of mass and of the bonds scatter about equally. The lowest resonance is at 6.6 THz in r²SCAN and 6.4 THz in HSE06.", "structure": {"host": {"cell_in_Å": {"r²SCAN": {"a": 3.613}, "HSE06": {"a": 3.597}, "PBEsol": {"a": 3.607}}, "sites_in_r²SCAN": [["B", "4a", 0.0, 0.0, 0.0], ["N", "4c", 0.25, 0.25, 0.25]], "starting_structure": "a measured one from the Crystallography Open Database"}, "the_guest's_place_in_r²SCAN_as_fractions_of_the_cell": [0.236, 0.236, 0.264], "nearby_atoms_in_r²SCAN_in_Å_from_the_guest_with_x_along_a_and_y_in_the_plane_of_a_and_b": [["As", 0.0, 0.0, 0.0], ["B", -1.0, -1.0, -1.17], ["B", 1.17, -1.0, 1.0], ["B", -1.0, 1.17, 1.0], ["B", 1.19, 1.19, -1.19], ["N", -1.79, -1.79, -0.06], ["N", 0.06, -1.79, 1.79], ["N", -1.79, 0.06, 1.79], ["N", 1.85, 1.85, -0.04], ["N", 0.04, 1.85, -1.85], ["N", 1.85, 0.04, -1.85], ["N", -1.82, 0.04, -1.93], ["N", 1.93, 0.04, 1.82], ["N", 1.93, -1.82, -0.04], ["N", 0.04, -1.82, -1.93], ["N", -1.82, 1.93, -0.04], ["N", 0.04, 1.93, 1.82]]}, "notes": {"on all the methods": ["These values are for this defect alone, spread at random, with no clusters or precipitates. The higher concentrations may be far more than the crystal can dissolve.", "A charged defect comes with free carriers or with other defects that balance its charge, and their own scattering is left out, as is any heat that carriers conduct. For a shallow dopant, the free carriers can scatter more than the dopant does.", "The charge's pull on the ions is included only within the supercell. In 16 tests in r²SCAN, carrying it on to 11 Å by Coulomb's law typically raised the added resistivity by about 10% (from −4 to +21%), so it's probably a little low here, unless other charges screen that pull. The rates at the lowest frequencies typically rose by half, and at most nearly threefold, while some others fell. In 56 more tests it moved the lowest resonance by over 10% in about a tenth, and at most by a factor of two.", "Spin–orbit coupling is left out.", "In r²SCAN, the added resistivity at 1e20 per cm³ changes by 2.2% without the finest mesh of wavevectors, by relaxation times, and by 8.6% if the second neighbours' own force constants come from the strain alone.", "In the small supercell, r²SCAN's relaxation had first stopped on a saddle point, as its force constants showed. Pushed off that and relaxed again, it ended 0.006 eV lower, and that is the structure used.", "The pure crystal's own force constants and scattering rates were calculated once beforehand, in 86 core-hours, which the runs below leave out.", "VASP prints its BRMIX warning once in a charged cell's first, rough run, since that starts from neutral atoms' density. That one is harmless."]}, "run_times": ["r²SCAN relaxation in VASP, 2 runs (64 atoms): 332 to 438 s each on 32 vCPUs (AMD EPYC, Intel Xeon).", "r²SCAN relaxation in VASP, 4 runs (64 to 216 atoms): 29 to 1,663 s each on 16 vCPUs (AMD EPYC, Intel Xeon).", "r²SCAN force constants in VASP, 5 runs (64 to 216 atoms): 1,011 to 1,812 s each on 16 vCPUs (AMD EPYC).", "the change in the force constants, and the supercell's stability, 6 runs: 1 to 2 s each on 4 vCPUs (AMD EPYC, Intel Xeon).", "the T-matrix, and the Boltzmann equation in phono3py, 2 runs: 287 to 320 s each on 16 vCPUs (Intel Xeon).", "the scattering's phase shifts, for any resonances, 2 runs: 77 to 82 s each on 16 vCPUs (AMD EPYC, Intel Xeon).", "HSE06 relaxation in VASP (64 atoms): 138 s on 16 vCPUs (AMD EPYC).", "HSE06 force constants in VASP (64 atoms): 1,720 s on 16 vCPUs (AMD EPYC).", "PBEsol relaxation in VASP, 4 runs (64 atoms): 20 to 194 s each on 16 vCPUs (AMD EPYC).", "PBEsol force constants in VASP (64 atoms): 383 s on 16 vCPUs (AMD EPYC).", "PBEsol relaxation in VASP, 3 runs (64 atoms): 65 to 261 s each on 32 vCPUs (AMD EPYC, Intel Xeon)."]}